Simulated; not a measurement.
{"formula": "Sr3La", "space_group": "P6_3/mmc", "property": "electric field gradients and quadrupole couplings", "method": {"name": "r²SCAN", "program": "dft", "known_error": "In our tests on 74 crystals, none a known magnet or with a U, 83 quadrupole couplings lay typically 10% from the measured ones, but small ones can be far off, and in four salts with nearly degenerate d orbitals Fe's Mössbauer splittings were mostly 1.6 to 3 times too large."}, "notes": ["The gradients are for atoms at rest. Vzz is the tensor's principal value of largest size. A coupling is the size of eQVzz/h, for the isotope's tabulated quadrupole moment Q (Stone, IAEA, INDC(NDS)-0833, 2021).", "The gradients are those of the magnetic state, whose order, uneven filling of the orbitals or slight distortion can give a site a gradient or an asymmetry that the structure's symmetry forbids. Where it makes a site's atoms differ, the largest is given. An NQR line leaves out the hyperfine field of that order, which would split it.", "The remaining notes are on the crystal's structure and ground state.", "r²SCAN can give a metal moments that are too large, or that the real one lacks, and can choose the wrong order."], "caution": "Some of these results are doubtful; see the notes after them.", "values": {"sites": {"Sr": {"Vzz_1e21_V_per_m2": -1.07, "asymmetry": 0.5, "isotope": "87Sr", "quadrupole_coupling_size_MHz": 7.93, "highest_NQR_line_MHz": 1.29}, "La": {"Vzz_1e21_V_per_m2": 2.05, "asymmetry": 0.0, "Vzz_axis": "along c", "isotope": "139La", "quadrupole_coupling_size_MHz": 10.2, "highest_NQR_line_MHz": 2.19}}}, "structure": {"cell": {"a": 8.354, "c": 6.737}, "sites": [["Sr", "6h", 0.8299, 0.6598, 0.25], ["La", "2c", "1/3", "2/3", 0.25]], "relaxed_in": "r²SCAN", "starting_structure": "a guess, made by putting other elements into a known structure and scaling its cell"}, "ground_state": {"method": "r²SCAN", "program": "dft", "energy_above_hull_meV_per_atom": 103, "magnetic_order": "ferromagnetic"}, "notes_on_the_results": {"notes": ["At Sr, a coarser mesh of k-points may change the gradient by up to a quarter, or by 0.04 × 10²¹ V/m² where it is small."]}, "run_times": {"this_property": ["r²SCAN single point with electric field gradients, 2 runs (8 atoms, spin-polarised): 85 s (640 k-points) and 1.7 min (1,200 k-points) on 16 vCPUs (Intel Xeon)."]}}